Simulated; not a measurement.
{"material": "amorphous Sr₀.₉Si₀.₁O₁.₁ on GaN", "family": "amorphous insulators on GaN and silicon carbide", "design": {"channel": "GaN", "host": "Sr", "guest": "Si", "share": 0.1, "nitrogen": 0}, "what": "one periodic stack of amorphous Sr₀.₉Si₀.₁O₁.₁ and GaN(0001), with two interfaces", "formula": "Ga120Sr46H18N120O65Si5", "method": "Quenched from the melt with the learned potential PET-MAD, and partly relaxed in r²SCAN with the channel's inner planes held. The barriers use this stack's line-up, HSE06 edges for the channel, and dielectric-dependent PBE0 edges for the vibrating glass. The channel is two mirrored halves, whose backs are capped with hydrogen and face each other across a gap.", "check_against_measurements": {"summary": "Barriers for holes were compared with 18 photoemission values from three groups, mostly of simple oxides on GaN. A change of insulator within one group's values was 0.63 eV off, against 1.03 eV for predicting no change, but among the metal oxides alone it was hardly better than predicting no change. Barriers for electrons failed the same check (1.6 eV off, no better than no change), and oxynitrides, the interface's own dipole and the other properties are unchecked.", "properties": {"barrier for holes": {"bar": "missed, with an error in a change of 0.63 eV, where 0.5 was allowed and predicting no change gives 1.03", "least_change_taken_as_resolved": "0.65 eV"}}, "failed": {"barrier for electrons": "an error in a change of 1.63 eV, against a bar of 0.50 and 1.60 for predicting no change"}}, "known_limit": "Against 12 measured cases on GaN and SiC, ten of this method's conduction edges were within about 0.8 eV, as often high as low. MgO's was about 3 eV too low, and that of an oxide of Al and Ti 1.5 eV too high. So a change in the barrier for electrons between insulators was no better than predicting none.", "caveats": ["By our own rule, a cell is partly crystallised if its cations' strongest Bragg peak is over half a perfect crystal's. Glassy ones have 0.15 to 0.4 of it, and some lie between.", "The hybrid's gaps of these glasses can miss those of real films by about 2 eV either way. Silica's is 9.9 eV against a measured 8.9 (Afanas'ev and Stesmans, 2000), and MgO's barriers on GaN are 2.3 eV for holes and 0.1 for electrons, against a measured 1.2 and 2.8 (Supardan and colleagues, 2019)."], "quench_ps": 13.8, "partly_crystallised": false, "strongest_bragg_peak_of_the_cations": 0.329, "barriers_ev": {"electrons": 0.844, "holes": 0.72}, "r2scan_gap_at_one_k_point_ev": 1.972, "largest_force_left_ev_angstrom": 0.267, "structure_from_learned_potential": {"lattice_angstrom": [[9.567, 5.524, 0.0], [-9.567, 5.524, 0.0], [0.0, 0.0, 52.342]], "sites_fractional": [["Ga", 0.9776, 0.478, 0.5347], ["Ga", 0.1669, 0.8232, 0.539], ["Ga", 0.0076, 0.0043, 0.5385], ["Ga", 0.1659, 0.3372, 0.5373], ["Ga", 0.338, 0.6646, 0.5387], ["Ga", 0.3402, 0.1652, 0.5298], ["Ga", 0.4957, 0.4886, 0.5375], ["Ga", 0.667, 0.8477, 0.5397], ["Ga", 0.5028, 0.0176, 0.5336], ["Ga", 0.6624, 0.3086, 0.5378], ["Ga", 0.8219, 0.6616, 0.5381], ["Ga", 0.8385, 0.1839, 0.5324], ["N", 0.1589, 0.6524, 0.5263], ["N", 0.3241, 0.991, 0.5226], ["N", 0.1726, 0.1705, 0.5246], ["N", 0.3349, 0.4985, 0.5244], ["N", 0.4974, 0.841, 0.5254], ["N", 0.5071, 0.3308, 0.5228], ["N", 0.6592, 0.6712, 0.5261], ["N", 0.8403, 0.0091, 0.5259], ["N", 0.6708, 0.163, 0.5196], ["N", 0.8207, 0.4956, 0.5243], ["N", 0.9984, 0.8299, 0.5265], ["N", 0.0083, 0.3353, 0.5208], ["Ga", 0.1661, 0.6644, 0.4878], ["Ga", 0.3315, 0.9969, 0.4854], ["Ga", 0.1656, 0.1674, 0.4864], ["Ga", 0.3335, 0.5, 0.4872], ["Ga", 0.5, 0.8336, 0.4875], ["Ga", 0.503, 0.3353, 0.4858], ["Ga", 0.6655, 0.6676, 0.4879], ["Ga", 0.8338, 0.0003, 0.4874], ["Ga", 0.6671, 0.1671, 0.484], ["Ga", 0.8312, 0.4998, 0.4869], ["Ga", 0.9999, 0.8324, 0.488], ["Ga", 0.0017, 0.3342, 0.4848], ["N", 0.0, 0.5, 0.4742], ["N", 0.1667, 0.8333, 0.4742], ["N", 0.0, 0.0, 0.4742], ["N", 0.1667, 0.3333, 0.4742], ["N", 0.3333, 0.6667, 0.4742], ["N", 0.3333, 0.1667, 0.4742], ["N", 0.5, 0.5, 0.4742], ["N", 0.6667, 0.8333, 0.4742], ["N", 0.5, 0.0, 0.4742], ["N", 0.6667, 0.3333, 0.4742], ["N", 0.8333, 0.6667, 0.4742], ["N", 0.8333, 0.1667, 0.4742], ["Ga", 0.0, 0.5, 0.4368], ["Ga", 0.1667, 0.8333, 0.4368], ["Ga", 0.0, 0.0, 0.4368], ["Ga", 0.1667, 0.3333, 0.4368], ["Ga", 0.3333, 0.6667, 0.4368], ["Ga", 0.3333, 0.1667, 0.4368], ["Ga", 0.5, 0.5, 0.4368], ["Ga", 0.6667, 0.8333, 0.4368], ["Ga", 0.5, 0.0, 0.4368], ["Ga", 0.6667, 0.3333, 0.4368], ["Ga", 0.8333, 0.6667, 0.4368], ["Ga", 0.8333, 0.1667, 0.4368], ["N", 0.1667, 0.6667, 0.4246], ["N", 0.3333, 1.0, 0.4246], ["N", 0.1667, 0.1667, 0.4246], ["N", 0.3333, 0.5, 0.4246], ["N", 0.5, 0.8333, 0.4246], ["N", 0.5, 0.3333, 0.4246], ["N", 0.6667, 0.6667, 0.4246], ["N", 0.8333, 1.0, 0.4246], ["N", 0.6667, 0.1667, 0.4246], ["N", 0.8333, 0.5, 0.4246], ["N", 0.0, 0.8333, 0.4246], ["N", 1.0, 0.3333, 0.4246], ["Ga", 0.1667, 0.6667, 0.3872], ["Ga", 0.3333, 1.0, 0.3872], ["Ga", 0.1667, 0.1667, 0.3872], ["Ga", 0.3333, 0.5, 0.3872], ["Ga", 0.5, 0.8333, 0.3872], ["Ga", 0.5, 0.3333, 0.3872], ["Ga", 0.6667, 0.6667, 0.3872], ["Ga", 0.8333, 1.0, 0.3872], ["Ga", 0.6667, 0.1667, 0.3872], ["Ga", 0.8333, 0.5, 0.3872], ["Ga", 0.0, 0.8333, 0.3872], ["Ga", 1.0, 0.3333, 0.3872], ["N", 0.0, 0.5, 0.375], ["N", 0.1667, 0.8333, 0.375], ["N", 0.0, 0.0, 0.375], ["N", 0.1667, 0.3333, 0.375], ["N", 0.3333, 0.6667, 0.375], ["N", 0.3333, 0.1667, 0.375], ["N", 0.5, 0.5, 0.375], ["N", 0.6667, 0.8333, 0.375], ["N", 0.5, 0.0, 0.375], ["N", 0.6667, 0.3333, 0.375], ["N", 0.8333, 0.6667, 0.375], ["N", 0.8333, 0.1667, 0.375], ["Ga", 0.0, 0.5, 0.3376], ["Ga", 0.1667, 0.8333, 0.3376], ["Ga", 0.0, 0.0, 0.3376], ["Ga", 0.1667, 0.3333, 0.3376], ["Ga", 0.3333, 0.6667, 0.3376], ["Ga", 0.3333, 0.1667, 0.3376], ["Ga", 0.5, 0.5, 0.3376], ["Ga", 0.6667, 0.8333, 0.3376], ["Ga", 0.5, 0.0, 0.3376], ["Ga", 0.6667, 0.3333, 0.3376], ["Ga", 0.8333, 0.6667, 0.3376], ["Ga", 0.8333, 0.1667, 0.3376], ["N", 0.1667, 0.6667, 0.3253], ["N", 0.3333, 1.0, 0.3253], ["N", 0.1667, 0.1667, 0.3253], ["N", 0.3333, 0.5, 0.3253], ["N", 0.5, 0.8333, 0.3253], ["N", 0.5, 0.3333, 0.3253], ["N", 0.6667, 0.6667, 0.3253], ["N", 0.8333, 1.0, 0.3253], ["N", 0.6667, 0.1667, 0.3253], ["N", 0.8333, 0.5, 0.3253], ["N", 0.0, 0.8333, 0.3253], ["N", 1.0, 0.3333, 0.3253], ["H", 0.3333, 1.0, 0.3059], ["H", 0.1667, 0.1667, 0.3059], ["H", 0.3333, 0.5, 0.3059], ["H", 0.5, 0.8333, 0.3059], ["H", 0.6667, 0.6667, 0.3059], ["H", 0.6667, 0.1667, 0.3059], ["H", 0.8333, 0.5, 0.3059], ["H", 0.0, 0.8333, 0.3059], ["H", 1.0, 0.3333, 0.3059], ["Ga", 0.0048, 0.5063, 0.996], ["Ga", 0.1688, 0.8335, 0.0003], ["Ga", 0.0023, 0.0013, 0.0093], ["Ga", 0.1577, 0.3273, 0.9991], ["Ga", 0.3408, 0.6596, 0.9971], ["Ga", 0.335, 0.1663, 0.002], ["Ga", 0.5047, 0.5005, 0.9997], ["Ga", 0.6719, 0.8417, 0.9966], ["Ga", 0.4981, 0.9986, 0.0018], ["Ga", 0.6681, 0.335, 0.0059], ["Ga", 0.8297, 0.6734, 0.9976], ["Ga", 0.8355, 0.1739, 0.9983], ["N", 0.1731, 0.6681, 0.0106], ["N", 0.332, 0.9993, 0.0136], ["N", 0.1705, 0.1683, 0.0137], ["N", 0.3311, 0.4908, 0.0117], ["N", 0.5028, 0.8332, 0.0112], ["N", 0.4999, 0.3311, 0.0136], ["N", 0.6666, 0.6739, 0.0118], ["N", 0.8362, 0.0066, 0.0121], ["N", 0.6655, 0.166, 0.013], ["N", 0.8356, 0.5062, 0.0104], ["N", 0.002, 0.832, 0.0129], ["N", 0.9988, 0.3398, 0.0118], ["Ga", 0.1683, 0.6659, 0.0484], ["Ga", 0.3329, 0.9994, 0.0503], ["Ga", 0.1695, 0.17, 0.051], ["Ga", 0.3331, 0.4992, 0.0488], ["Ga", 0.4999, 0.8316, 0.0487], ["Ga", 0.4993, 0.3338, 0.0507], ["Ga", 0.6667, 0.6682, 0.0488], ["Ga", 0.8299, 0.0002, 0.05], ["Ga", 0.6666, 0.1654, 0.0504], ["Ga", 0.8364, 0.5029, 0.0492], ["Ga", 0.0003, 0.8303, 0.0505], ["Ga", 0.0, 0.3348, 0.0488], ["N", 0.0, 0.5, 0.0618], ["N", 0.1667, 0.8333, 0.0618], ["N", 0.0, 0.0, 0.0618], ["N", 0.1667, 0.3333, 0.0618], ["N", 0.3333, 0.6667, 0.0618], ["N", 0.3333, 0.1667, 0.0618], ["N", 0.5, 0.5, 0.0618], ["N", 0.6667, 0.8333, 0.0618], ["N", 0.5, 0.0, 0.0618], ["N", 0.6667, 0.3333, 0.0618], ["N", 0.8333, 0.6667, 0.0618], ["N", 0.8333, 0.1667, 0.0618], ["Ga", 0.0, 0.5, 0.0992], ["Ga", 0.1667, 0.8333, 0.0992], ["Ga", 0.0, 0.0, 0.0992], ["Ga", 0.1667, 0.3333, 0.0992], ["Ga", 0.3333, 0.6667, 0.0992], ["Ga", 0.3333, 0.1667, 0.0992], ["Ga", 0.5, 0.5, 0.0992], ["Ga", 0.6667, 0.8333, 0.0992], ["Ga", 0.5, 0.0, 0.0992], ["Ga", 0.6667, 0.3333, 0.0992], ["Ga", 0.8333, 0.6667, 0.0992], ["Ga", 0.8333, 0.1667, 0.0992], ["N", 0.1667, 0.6667, 0.1115], ["N", 0.3333, 1.0, 0.1115], ["N", 0.1667, 0.1667, 0.1115], ["N", 0.3333, 0.5, 0.1115], ["N", 0.5, 0.8333, 0.1115], ["N", 0.5, 0.3333, 0.1115], ["N", 0.6667, 0.6667, 0.1115], ["N", 0.8333, 1.0, 0.1115], ["N", 0.6667, 0.1667, 0.1115], ["N", 0.8333, 0.5, 0.1115], ["N", 0.0, 0.8333, 0.1115], ["N", 1.0, 0.3333, 0.1115], ["Ga", 0.1667, 0.6667, 0.1489], ["Ga", 0.3333, 1.0, 0.1489], ["Ga", 0.1667, 0.1667, 0.1489], ["Ga", 0.3333, 0.5, 0.1489], ["Ga", 0.5, 0.8333, 0.1489], ["Ga", 0.5, 0.3333, 0.1489], ["Ga", 0.6667, 0.6667, 0.1489], ["Ga", 0.8333, 1.0, 0.1489], ["Ga", 0.6667, 0.1667, 0.1489], ["Ga", 0.8333, 0.5, 0.1489], ["Ga", 0.0, 0.8333, 0.1489], ["Ga", 1.0, 0.3333, 0.1489], ["N", 0.0, 0.5, 0.1611], ["N", 0.1667, 0.8333, 0.1611], ["N", 0.0, 0.0, 0.1611], ["N", 0.1667, 0.3333, 0.1611], ["N", 0.3333, 0.6667, 0.1611], ["N", 0.3333, 0.1667, 0.1611], ["N", 0.5, 0.5, 0.1611], ["N", 0.6667, 0.8333, 0.1611], ["N", 0.5, 0.0, 0.1611], ["N", 0.6667, 0.3333, 0.1611], ["N", 0.8333, 0.6667, 0.1611], ["N", 0.8333, 0.1667, 0.1611], ["Ga", 0.0, 0.5, 0.1985], ["Ga", 0.1667, 0.8333, 0.1985], ["Ga", 0.0, 0.0, 0.1985], ["Ga", 0.1667, 0.3333, 0.1985], ["Ga", 0.3333, 0.6667, 0.1985], ["Ga", 0.3333, 0.1667, 0.1985], ["Ga", 0.5, 0.5, 0.1985], ["Ga", 0.6667, 0.8333, 0.1985], ["Ga", 0.5, 0.0, 0.1985], ["Ga", 0.6667, 0.3333, 0.1985], ["Ga", 0.8333, 0.6667, 0.1985], ["Ga", 0.8333, 0.1667, 0.1985], ["N", 0.1667, 0.6667, 0.2107], ["N", 0.3333, 1.0, 0.2107], ["N", 0.1667, 0.1667, 0.2107], ["N", 0.3333, 0.5, 0.2107], ["N", 0.5, 0.8333, 0.2107], ["N", 0.5, 0.3333, 0.2107], ["N", 0.6667, 0.6667, 0.2107], ["N", 0.8333, 1.0, 0.2107], ["N", 0.6667, 0.1667, 0.2107], ["N", 0.8333, 0.5, 0.2107], ["N", 0.0, 0.8333, 0.2107], ["N", 1.0, 0.3333, 0.2107], ["H", 0.3333, 1.0, 0.2302], ["H", 0.1667, 0.1667, 0.2302], ["H", 0.3333, 0.5, 0.2302], ["H", 0.5, 0.8333, 0.2302], ["H", 0.6667, 0.6667, 0.2302], ["H", 0.6667, 0.1667, 0.2302], ["H", 0.8333, 0.5, 0.2302], ["H", 0.0, 0.8333, 0.2302], ["H", 1.0, 0.3333, 0.2302], ["Sr", 0.685, 0.021, 0.6595], ["Sr", 0.9468, 0.8231, 0.7145], ["Sr", 0.2696, 0.79, 0.7179], ["O", 0.351, 0.0237, 0.7362], ["Sr", 0.9842, 0.7416, 0.8244], ["O", 0.2008, 0.8217, 0.5734], ["Sr", 0.0316, 0.6975, 0.6567], ["Sr", 0.948, 0.9622, 0.9474], ["Sr", 0.7017, 0.3834, 0.663], ["Sr", 0.2674, 0.1366, 0.7125], ["O", 0.1904, 0.87, 0.9646], ["O", 0.36, 0.6863, 0.7532], ["Sr", 0.5823, 0.141, 0.7168], ["O", 0.811, 0.9205, 0.6875], ["O", 0.1304, 0.3426, 0.8754], ["O", 0.5408, 0.3367, 0.8637], ["Sr", 0.3564, 0.036, 0.6559], ["O", 0.3299, 0.1485, 0.9658], ["O", 0.207, 0.7525, 0.8146], ["O", 0.7019, 0.8859, 0.9624], ["O", 0.9736, 0.1401, 0.9075], ["O", 0.4745, 0.4306, 0.571], ["O", 0.044, 0.0551, 0.7353], ["O", 0.2545, 0.485, 0.6309], ["Sr", 0.9254, 0.4802, 0.7129], ["O", 0.7366, 0.2435, 0.8289], ["Sr", 0.3582, 0.6935, 0.66], ["O", 0.8391, 0.601, 0.6859], ["Sr", 0.4213, 0.4614, 0.8753], ["O", 0.4786, 0.2373, 0.6825], ["O", 0.3824, 0.8463, 0.8701], ["O", 0.4538, 0.0942, 0.7998], ["O", 0.8075, 0.1889, 0.9652], ["Sr", 0.885, 0.1156, 0.5889], ["Sr", 0.7659, 0.5303, 0.872], ["O", 0.7974, 0.4972, 0.8117], ["Sr", 0.9744, 0.3301, 0.9368], ["O", 0.077, 0.6554, 0.9003], ["Sr", 0.3959, 0.3949, 0.6531], ["O", 0.757, 0.2869, 0.9092], ["Sr", 0.1615, 0.9072, 0.8932], ["Si", 0.8648, 0.4, 0.8214], ["O", 0.2571, 0.1597, 0.6338], ["Si", 0.3336, 0.011, 0.9553], ["O", 0.8446, 0.3267, 0.5601], ["O", 0.4083, 0.6774, 0.9037], ["O", 0.9278, 0.4871, 0.626], ["Si", 0.1147, 0.1991, 0.8886], ["O", 0.3504, 0.0084, 0.9247], ["O", 0.5185, 0.5496, 0.8226], ["Sr", 0.5444, 0.3156, 0.8202], ["Si", 0.4888, 0.8017, 0.8826], ["Sr", 0.8702, 0.9513, 0.7707], ["O", 0.9301, 0.8243, 0.9113], ["Sr", 0.324, 0.3514, 0.9456], ["O", 0.5272, 0.7192, 0.8592], ["Sr", 0.573, 0.644, 0.5926], ["O", 0.4983, 0.6159, 0.679], ["O", 0.113, 0.2652, 0.9662], ["O", 0.0183, 0.5336, 0.9614], ["O", 0.5357, 0.4753, 0.9669], ["O", 0.4643, 0.9154, 0.6328], ["Sr", 0.7229, 0.6974, 0.6602], ["O", 0.9858, 0.8387, 0.788], ["Sr", 0.5192, 0.6596, 0.7773], ["Sr", 0.0255, 0.0284, 0.6525], ["O", 0.2637, 0.2478, 0.9037], ["Sr", 0.1725, 0.5909, 0.8656], ["O", 0.6316, 0.824, 0.8134], ["Sr", 0.5236, 0.2584, 0.9055], ["O", 0.0453, 0.6751, 0.744], ["O", 0.9389, 0.4713, 0.8492], ["O", 0.7404, 0.3581, 0.7459], ["Sr", 0.7333, 0.435, 0.5965], ["O", 0.6359, 0.9316, 0.8928], ["O", 0.4917, 0.9126, 0.6927], ["O", 0.8089, 0.2538, 0.6851], ["O", 0.7162, 0.7265, 0.7506], ["O", 0.3665, 0.6338, 0.9635], ["O", 0.8487, 0.7266, 0.9648], ["Sr", 0.147, 0.5963, 0.7774], ["Sr", 0.1525, 0.5281, 0.5941], ["Sr", 0.6453, 0.0401, 0.9358], ["O", 0.468, 0.0047, 0.9669], ["Sr", 0.839, 0.9062, 0.8808], ["O", 0.6124, 0.4904, 0.63], ["Sr", 0.872, 0.5967, 0.9318], ["O", 0.6739, 0.8903, 0.5742], ["O", 0.93, 0.8148, 0.6338], ["Sr", 0.4483, 0.9077, 0.5884], ["Sr", 0.2392, 0.7012, 0.9365], ["O", 0.0368, 0.0306, 0.5732], ["O", 0.1226, 0.3273, 0.5714], ["Sr", 0.8218, 0.591, 0.7657], ["O", 0.614, 0.5129, 0.9081], ["Si", 0.6168, 0.7065, 0.8338], ["Sr", 0.0165, 0.3705, 0.6516], ["Sr", 0.4472, 0.9122, 0.824], ["Sr", 0.8416, 0.2357, 0.8721], ["O", 0.5296, 0.1451, 0.5619], ["Sr", 0.2354, 0.9548, 0.7755], ["O", 0.8989, 0.1348, 0.6334], ["Sr", 0.7049, 0.1923, 0.7772], ["O", 0.762, 0.7272, 0.8467], ["O", 0.7332, 0.0455, 0.7472], ["O", 0.7988, 0.6417, 0.573], ["O", 0.9599, 0.3905, 0.7992], ["O", 0.0822, 0.0659, 0.8703], ["O", 0.3707, 0.6677, 0.5733], ["Sr", 0.5907, 0.6677, 0.9396], ["Sr", 0.8961, 0.1261, 0.7144], ["Sr", 0.0031, 0.8232, 0.5921], ["Sr", 0.2636, 0.2401, 0.5912], ["Sr", 0.5851, 0.7818, 0.7155], ["O", 0.148, 0.9276, 0.6843], ["O", 0.1329, 0.5884, 0.6834]]}, "structure_after_r2scan": {"lattice_angstrom": [[9.567, 5.524, 0.0], [-9.567, 5.524, 0.0], [0.0, 0.0, 52.342]], "sites_fractional": [["Ga", 0.978, 0.4784, 0.5346], ["Ga", 0.1674, 0.8228, 0.5388], ["Ga", 0.0078, 0.0042, 0.5385], ["Ga", 0.1648, 0.3352, 0.5373], ["Ga", 0.3373, 0.6627, 0.5386], ["Ga", 0.3395, 0.1645, 0.5311], ["Ga", 0.4941, 0.4861, 0.5376], ["Ga", 0.6668, 0.8456, 0.5391], ["Ga", 0.5032, 0.0161, 0.5338], ["Ga", 0.6649, 0.3082, 0.5382], ["Ga", 0.8228, 0.6605, 0.5383], ["Ga", 0.8382, 0.1822, 0.5322], ["N", 0.1595, 0.6521, 0.5261], ["N", 0.325, 0.9913, 0.5229], ["N", 0.1725, 0.1699, 0.5245], ["N", 0.334, 0.4969, 0.5243], ["N", 0.4971, 0.8395, 0.5253], ["N", 0.5075, 0.3288, 0.5234], ["N", 0.659, 0.6691, 0.5262], ["N", 0.8399, 0.0079, 0.5257], ["N", 0.6708, 0.1625, 0.5196], ["N", 0.8215, 0.4959, 0.524], ["N", 0.9987, 0.8298, 0.5265], ["N", 0.0072, 0.3346, 0.5209], ["Ga", 0.166, 0.6643, 0.4878], ["Ga", 0.3315, 0.9974, 0.4857], ["Ga", 0.1661, 0.1675, 0.4867], ["Ga", 0.3333, 0.4997, 0.4873], ["Ga", 0.4998, 0.8337, 0.4875], ["Ga", 0.503, 0.3348, 0.4862], ["Ga", 0.6654, 0.6672, 0.4881], ["Ga", 0.8339, 0.0003, 0.4874], ["Ga", 0.6671, 0.1672, 0.4841], ["Ga", 0.8312, 0.4999, 0.4869], ["Ga", 0.9998, 0.8323, 0.4882], ["Ga", 0.0018, 0.3342, 0.4849], ["N", 0.0, 0.5, 0.4742], ["N", 0.1667, 0.8333, 0.4742], ["N", 0.0, 0.0, 0.4742], ["N", 0.1667, 0.3333, 0.4742], ["N", 0.3333, 0.6667, 0.4742], ["N", 0.3333, 0.1667, 0.4742], ["N", 0.5, 0.5, 0.4742], ["N", 0.6667, 0.8333, 0.4742], ["N", 0.5, 0.0, 0.4742], ["N", 0.6667, 0.3333, 0.4742], ["N", 0.8333, 0.6667, 0.4742], ["N", 0.8333, 0.1667, 0.4742], ["Ga", 0.0, 0.5, 0.4368], ["Ga", 0.1667, 0.8333, 0.4368], ["Ga", 0.0, 0.0, 0.4368], ["Ga", 0.1667, 0.3333, 0.4368], ["Ga", 0.3333, 0.6667, 0.4368], ["Ga", 0.3333, 0.1667, 0.4368], ["Ga", 0.5, 0.5, 0.4368], ["Ga", 0.6667, 0.8333, 0.4368], ["Ga", 0.5, 0.0, 0.4368], ["Ga", 0.6667, 0.3333, 0.4368], ["Ga", 0.8333, 0.6667, 0.4368], ["Ga", 0.8333, 0.1667, 0.4368], ["N", 0.1667, 0.6667, 0.4246], ["N", 0.3333, 1.0, 0.4246], ["N", 0.1667, 0.1667, 0.4246], ["N", 0.3333, 0.5, 0.4246], ["N", 0.5, 0.8333, 0.4246], ["N", 0.5, 0.3333, 0.4246], ["N", 0.6667, 0.6667, 0.4246], ["N", 0.8333, 1.0, 0.4246], ["N", 0.6667, 0.1667, 0.4246], ["N", 0.8333, 0.5, 0.4246], ["N", 0.0, 0.8333, 0.4246], ["N", 1.0, 0.3333, 0.4246], ["Ga", 0.1667, 0.6667, 0.3872], ["Ga", 0.3333, 1.0, 0.3872], ["Ga", 0.1667, 0.1667, 0.3872], ["Ga", 0.3333, 0.5, 0.3872], ["Ga", 0.5, 0.8333, 0.3872], ["Ga", 0.5, 0.3333, 0.3872], ["Ga", 0.6667, 0.6667, 0.3872], ["Ga", 0.8333, 1.0, 0.3872], ["Ga", 0.6667, 0.1667, 0.3872], ["Ga", 0.8333, 0.5, 0.3872], ["Ga", 0.0, 0.8333, 0.3872], ["Ga", 1.0, 0.3333, 0.3872], ["N", 0.0, 0.5, 0.375], ["N", 0.1667, 0.8333, 0.375], ["N", 0.0, 0.0, 0.375], ["N", 0.1667, 0.3333, 0.375], ["N", 0.3333, 0.6667, 0.375], ["N", 0.3333, 0.1667, 0.375], ["N", 0.5, 0.5, 0.375], ["N", 0.6667, 0.8333, 0.375], ["N", 0.5, 0.0, 0.375], ["N", 0.6667, 0.3333, 0.375], ["N", 0.8333, 0.6667, 0.375], ["N", 0.8333, 0.1667, 0.375], ["Ga", 0.0, 0.5, 0.3376], ["Ga", 0.1667, 0.8333, 0.3376], ["Ga", 0.0, 0.0, 0.3376], ["Ga", 0.1667, 0.3333, 0.3376], ["Ga", 0.3333, 0.6667, 0.3376], ["Ga", 0.3333, 0.1667, 0.3376], ["Ga", 0.5, 0.5, 0.3376], ["Ga", 0.6667, 0.8333, 0.3376], ["Ga", 0.5, 0.0, 0.3376], ["Ga", 0.6667, 0.3333, 0.3376], ["Ga", 0.8333, 0.6667, 0.3376], ["Ga", 0.8333, 0.1667, 0.3376], ["N", 0.1667, 0.6667, 0.3253], ["N", 0.3333, 1.0, 0.3253], ["N", 0.1667, 0.1667, 0.3253], ["N", 0.3333, 0.5, 0.3253], ["N", 0.5, 0.8333, 0.3253], ["N", 0.5, 0.3333, 0.3253], ["N", 0.6667, 0.6667, 0.3253], ["N", 0.8333, 1.0, 0.3253], ["N", 0.6667, 0.1667, 0.3253], ["N", 0.8333, 0.5, 0.3253], ["N", 0.0, 0.8333, 0.3253], ["N", 1.0, 0.3333, 0.3253], ["H", 0.3333, 1.0, 0.3059], ["H", 0.1667, 0.1667, 0.3059], ["H", 0.3333, 0.5, 0.3059], ["H", 0.5, 0.8333, 0.3059], ["H", 0.6667, 0.6667, 0.3059], ["H", 0.6667, 0.1667, 0.3059], ["H", 0.8333, 0.5, 0.3059], ["H", 0.0, 0.8333, 0.3059], ["H", 1.0, 0.3333, 0.3059], ["Ga", 0.006, 0.5082, 0.9956], ["Ga", 0.17, 0.8345, 0.0002], ["Ga", 0.0017, 0.0003, 0.0095], ["Ga", 0.156, 0.3269, 0.9984], ["Ga", 0.3394, 0.6615, 0.9967], ["Ga", 0.3346, 0.1679, 0.0006], ["Ga", 0.5007, 0.4974, 0.9981], ["Ga", 0.6711, 0.8423, 0.9971], ["Ga", 0.4983, 0.9999, 0.002], ["Ga", 0.6687, 0.335, 0.0056], ["Ga", 0.8305, 0.6756, 0.9977], ["Ga", 0.8336, 0.1738, 0.9981], ["N", 0.1729, 0.6689, 0.0106], ["N", 0.332, 0.0014, 0.0135], ["N", 0.17, 0.1689, 0.0131], ["N", 0.3297, 0.4917, 0.0111], ["N", 0.5014, 0.8334, 0.0113], ["N", 0.5002, 0.332, 0.0129], ["N", 0.663, 0.6706, 0.0113], ["N", 0.8366, 0.0074, 0.0124], ["N", 0.6656, 0.1666, 0.0132], ["N", 0.836, 0.5069, 0.0102], ["N", 0.003, 0.8323, 0.0131], ["N", 0.9979, 0.34, 0.0115], ["Ga", 0.1683, 0.666, 0.0483], ["Ga", 0.3329, 0.9999, 0.05], ["Ga", 0.1699, 0.1704, 0.0506], ["Ga", 0.3329, 0.4993, 0.0484], ["Ga", 0.4994, 0.8315, 0.0487], ["Ga", 0.4991, 0.334, 0.0502], ["Ga", 0.6656, 0.6674, 0.0484], ["Ga", 0.8299, 0.0005, 0.05], ["Ga", 0.6667, 0.1656, 0.0503], ["Ga", 0.8365, 0.503, 0.049], ["Ga", 0.0006, 0.8302, 0.0505], ["Ga", 1.0, 0.3351, 0.0485], ["N", 0.0, 0.5, 0.0618], ["N", 0.1667, 0.8333, 0.0618], ["N", 0.0, 0.0, 0.0618], ["N", 0.1667, 0.3333, 0.0618], ["N", 0.3333, 0.6667, 0.0618], ["N", 0.3333, 0.1667, 0.0618], ["N", 0.5, 0.5, 0.0618], ["N", 0.6667, 0.8333, 0.0618], ["N", 0.5, 0.0, 0.0618], ["N", 0.6667, 0.3333, 0.0618], ["N", 0.8333, 0.6667, 0.0618], ["N", 0.8333, 0.1667, 0.0618], ["Ga", 0.0, 0.5, 0.0992], ["Ga", 0.1667, 0.8333, 0.0992], ["Ga", 0.0, 0.0, 0.0992], ["Ga", 0.1667, 0.3333, 0.0992], ["Ga", 0.3333, 0.6667, 0.0992], ["Ga", 0.3333, 0.1667, 0.0992], ["Ga", 0.5, 0.5, 0.0992], ["Ga", 0.6667, 0.8333, 0.0992], ["Ga", 0.5, 0.0, 0.0992], ["Ga", 0.6667, 0.3333, 0.0992], ["Ga", 0.8333, 0.6667, 0.0992], ["Ga", 0.8333, 0.1667, 0.0992], ["N", 0.1667, 0.6667, 0.1115], ["N", 0.3333, 1.0, 0.1115], ["N", 0.1667, 0.1667, 0.1115], ["N", 0.3333, 0.5, 0.1115], ["N", 0.5, 0.8333, 0.1115], ["N", 0.5, 0.3333, 0.1115], ["N", 0.6667, 0.6667, 0.1115], ["N", 0.8333, 1.0, 0.1115], ["N", 0.6667, 0.1667, 0.1115], ["N", 0.8333, 0.5, 0.1115], ["N", 0.0, 0.8333, 0.1115], ["N", 1.0, 0.3333, 0.1115], ["Ga", 0.1667, 0.6667, 0.1489], ["Ga", 0.3333, 1.0, 0.1489], ["Ga", 0.1667, 0.1667, 0.1489], ["Ga", 0.3333, 0.5, 0.1489], ["Ga", 0.5, 0.8333, 0.1489], ["Ga", 0.5, 0.3333, 0.1489], ["Ga", 0.6667, 0.6667, 0.1489], ["Ga", 0.8333, 1.0, 0.1489], ["Ga", 0.6667, 0.1667, 0.1489], ["Ga", 0.8333, 0.5, 0.1489], ["Ga", 0.0, 0.8333, 0.1489], ["Ga", 1.0, 0.3333, 0.1489], ["N", 0.0, 0.5, 0.1611], ["N", 0.1667, 0.8333, 0.1611], ["N", 0.0, 0.0, 0.1611], ["N", 0.1667, 0.3333, 0.1611], ["N", 0.3333, 0.6667, 0.1611], ["N", 0.3333, 0.1667, 0.1611], ["N", 0.5, 0.5, 0.1611], ["N", 0.6667, 0.8333, 0.1611], ["N", 0.5, 0.0, 0.1611], ["N", 0.6667, 0.3333, 0.1611], ["N", 0.8333, 0.6667, 0.1611], ["N", 0.8333, 0.1667, 0.1611], ["Ga", 0.0, 0.5, 0.1985], ["Ga", 0.1667, 0.8333, 0.1985], ["Ga", 0.0, 0.0, 0.1985], ["Ga", 0.1667, 0.3333, 0.1985], ["Ga", 0.3333, 0.6667, 0.1985], ["Ga", 0.3333, 0.1667, 0.1985], ["Ga", 0.5, 0.5, 0.1985], ["Ga", 0.6667, 0.8333, 0.1985], ["Ga", 0.5, 0.0, 0.1985], ["Ga", 0.6667, 0.3333, 0.1985], ["Ga", 0.8333, 0.6667, 0.1985], ["Ga", 0.8333, 0.1667, 0.1985], ["N", 0.1667, 0.6667, 0.2107], ["N", 0.3333, 1.0, 0.2107], ["N", 0.1667, 0.1667, 0.2107], ["N", 0.3333, 0.5, 0.2107], ["N", 0.5, 0.8333, 0.2107], ["N", 0.5, 0.3333, 0.2107], ["N", 0.6667, 0.6667, 0.2107], ["N", 0.8333, 1.0, 0.2107], ["N", 0.6667, 0.1667, 0.2107], ["N", 0.8333, 0.5, 0.2107], ["N", 0.0, 0.8333, 0.2107], ["N", 1.0, 0.3333, 0.2107], ["H", 0.3333, 1.0, 0.2302], ["H", 0.1667, 0.1667, 0.2302], ["H", 0.3333, 0.5, 0.2302], ["H", 0.5, 0.8333, 0.2302], ["H", 0.6667, 0.6667, 0.2302], ["H", 0.6667, 0.1667, 0.2302], ["H", 0.8333, 0.5, 0.2302], ["H", 0.0, 0.8333, 0.2302], ["H", 1.0, 0.3333, 0.2302], ["Sr", 0.6832, 0.986, 0.6615], ["Sr", 0.9426, 0.7813, 0.7167], ["Sr", 0.2674, 0.7507, 0.7196], ["O", 0.3476, 0.9861, 0.7368], ["Sr", 0.975, 0.7029, 0.8273], ["O", 0.1989, 0.818, 0.5732], ["Sr", 0.0294, 0.6665, 0.6576], ["Sr", 0.9603, 0.0008, 0.9485], ["Sr", 0.7011, 0.3453, 0.6643], ["Sr", 0.2625, 0.096, 0.7128], ["O", 0.1952, 0.867, 0.9645], ["O", 0.3509, 0.641, 0.7546], ["Sr", 0.5783, 0.1032, 0.7172], ["O", 0.8106, 0.8862, 0.6896], ["O", 0.1017, 0.3254, 0.8757], ["O", 0.5044, 0.2971, 0.8702], ["Sr", 0.3479, 0.0037, 0.656], ["O", 0.3271, 0.1472, 0.9649], ["O", 0.1963, 0.6979, 0.8213], ["O", 0.7021, 0.8919, 0.9635], ["O", 0.9365, 0.1248, 0.9075], ["O", 0.4682, 0.4301, 0.5711], ["O", 0.0468, 0.011, 0.7398], ["O", 0.2554, 0.4468, 0.6293], ["Sr", 0.9243, 0.4416, 0.7138], ["O", 0.7213, 0.21, 0.829], ["Sr", 0.3576, 0.6624, 0.6604], ["O", 0.8388, 0.5636, 0.6868], ["Sr", 0.3729, 0.4131, 0.8709], ["O", 0.4745, 0.2001, 0.683], ["O", 0.3969, 0.8175, 0.8724], ["O", 0.4249, 0.0503, 0.8021], ["O", 0.8017, 0.1882, 0.9651], ["Sr", 0.8798, 0.1093, 0.5891], ["Sr", 0.7397, 0.4875, 0.8713], ["O", 0.7597, 0.4578, 0.8142], ["Sr", 0.9545, 0.3329, 0.9357], ["O", 0.0845, 0.68, 0.8979], ["Sr", 0.3983, 0.3619, 0.6556], ["O", 0.7449, 0.2722, 0.9083], ["Sr", 0.1757, 0.9442, 0.8931], ["Si", 0.8405, 0.3706, 0.8214], ["O", 0.2476, 0.1299, 0.6353], ["Si", 0.3358, 0.0114, 0.9554], ["O", 0.8415, 0.3288, 0.56], ["O", 0.3626, 0.6014, 0.9016], ["O", 0.9378, 0.4619, 0.6262], ["Si", 0.0808, 0.1821, 0.8898], ["O", 0.3585, 0.0071, 0.9251], ["O", 0.5048, 0.5055, 0.8263], ["Sr", 0.5174, 0.2629, 0.8253], ["Si", 0.4738, 0.7434, 0.8859], ["Sr", 0.849, 0.8959, 0.7741], ["O", 0.9632, 0.8641, 0.9151], ["Sr", 0.3073, 0.406, 0.9414], ["O", 0.531, 0.6839, 0.8619], ["Sr", 0.5744, 0.6448, 0.5919], ["O", 0.4976, 0.5867, 0.6793], ["O", 0.1091, 0.2702, 0.9651], ["O", 0.0208, 0.5381, 0.9609], ["O", 0.5112, 0.4655, 0.9645], ["O", 0.4601, 0.8847, 0.6334], ["Sr", 0.7222, 0.662, 0.6618], ["O", 0.9777, 0.7893, 0.7893], ["Sr", 0.5036, 0.6033, 0.7786], ["Sr", 0.0173, 0.9951, 0.6541], ["O", 0.2251, 0.2272, 0.906], ["Sr", 0.1603, 0.5828, 0.8653], ["O", 0.6154, 0.7757, 0.814], ["Sr", 0.5355, 0.2845, 0.9162], ["O", 0.0384, 0.6378, 0.7441], ["O", 0.9223, 0.4442, 0.8484], ["O", 0.7318, 0.3148, 0.7454], ["Sr", 0.7463, 0.4336, 0.5977], ["O", 0.6075, 0.8444, 0.9036], ["O", 0.4873, 0.8729, 0.6937], ["O", 0.8106, 0.2156, 0.6865], ["O", 0.7042, 0.6787, 0.7522], ["O", 0.3601, 0.6394, 0.9626], ["O", 0.845, 0.7351, 0.9654], ["Sr", 0.1424, 0.5749, 0.7797], ["Sr", 0.1524, 0.5217, 0.5953], ["Sr", 0.6396, 0.0301, 0.9351], ["O", 0.4736, 0.0121, 0.9673], ["Sr", 0.8216, 0.8668, 0.8832], ["O", 0.6145, 0.4533, 0.633], ["Sr", 0.9039, 0.6379, 0.9309], ["O", 0.6728, 0.8852, 0.5737], ["O", 0.9248, 0.7818, 0.6345], ["Sr", 0.4462, 0.902, 0.5885], ["Sr", 0.2433, 0.7122, 0.934], ["O", 0.035, 0.0316, 0.5731], ["O", 0.1161, 0.3258, 0.5711], ["Sr", 0.8128, 0.5422, 0.7673], ["O", 0.67, 0.5414, 0.9099], ["Si", 0.6093, 0.6665, 0.8356], ["Sr", 0.0191, 0.3388, 0.6523], ["Sr", 0.435, 0.8703, 0.8256], ["Sr", 0.8325, 0.2175, 0.8716], ["O", 0.5313, 0.1374, 0.5623], ["Sr", 0.2146, 0.9464, 0.774], ["O", 0.8932, 0.1035, 0.6338], ["Sr", 0.6882, 0.1521, 0.7777], ["O", 0.7604, 0.697, 0.8468], ["O", 0.727, 0.003, 0.7496], ["O", 0.8019, 0.6406, 0.5733], ["O", 0.9307, 0.3734, 0.797], ["O", 0.0534, 0.0579, 0.8696], ["O", 0.3697, 0.6643, 0.5731], ["Sr", 0.6202, 0.6789, 0.9405], ["Sr", 0.8954, 0.0856, 0.7181], ["Sr", 0.0078, 0.8279, 0.5926], ["Sr", 0.2596, 0.2573, 0.5958], ["Sr", 0.5798, 0.743, 0.7172], ["O", 0.1406, 0.8942, 0.6848], ["O", 0.1329, 0.5553, 0.6833]]}, "definitions": "The barrier for holes is the channel's valence edge less the insulator's, and that for electrons is the insulator's conduction edge less the channel's. By our own rule, the glass's valence edge passes over one filled level for every 20 anions, which in oxides usually puts it 0.2 to 0.7 eV under the highest, and with nitrogen can put it further. Its conduction edge passes over up to as many empty levels that are spread over fewer than ten atoms.", "run_times": ["r²SCAN and HSE06 on the channel's crystal (4 atoms): 11 s on 16 vCPUs (Intel Xeon).", "melt, quench and vibrations of the glass with PET-MAD, 6 runs (103 atoms): 1,619 to 1,664 s each on 4 vCPUs (AMD EPYC).", "r²SCAN relaxation of the glass in the DFT code, 6 runs (103 atoms): 164 to 720 s each on 16 vCPUs (AMD EPYC, Intel Xeon).", "levels of the glass in the DFT code, once with HSE06 and twice with dielectric-dependent PBE0, 6 runs (103 atoms): 266 to 634 s each on 16 vCPUs (AMD EPYC, Intel Xeon).", "melt and quench of the insulator on the channel with PET-MAD, 10 runs (284 atoms): 746 to 1,723 s each on 16 vCPUs (AMD EPYC, Intel Xeon).", "r²SCAN relaxation of the stack in the DFT code, 10 runs (374 atoms): 569 to 1,271 s each on 16 vCPUs (AMD EPYC, Intel Xeon)."]}